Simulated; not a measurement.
{"formula": "Cs5AsP4S12", "space_group": "P4_2/m", "property": "orbital make-up of the electronic states", "method": {"name": "r²SCAN+rVV10, with Löwdin's projections of the states", "program": "our DFT code", "known_error": "In our tests on 61 crystals, our DFT code and VASP agreed within 0.05 eV on a centre and 1 point on a share nine times in ten, but another choice of orbitals often changes a share by 10 to 60% of itself, and typically moves a centre by 0.1 eV, or by 0.3 for an early metal's d and 0.7 for a metal's p."}, "notes": ["Our DFT code projects the states on free atoms' orbitals, made orthogonal by Löwdin's method, and our own script averages over energy, so counts and shares are approximate.", "A shell's centre is the mean energy of the middle 80% of its filled states, over all its element's atoms, and its marks are the means around their 10% and 90% points. Its count includes its share of the bonds, so a formally empty shell has one too.", "Energies are from the valence-band top, and states are counted down to −17 eV. A shell may have gaps between its marks, so its centre is a mean and needn't be a level. Weight in a distant band can pull a mark far out, and the centre too.", "The shares of the highest filled and the lowest empty state are means over any states that are degenerate with them. Those within 0.3 eV can differ, since a flatter band nearby can outweigh that state.", "The rest of the states lies in shells that aren't named, such as most elements' outer s, or in no orbital, as between the atoms. Most metals' empty p shells aren't projected on, so their neighbours' counts and shares take in part of that weight.", "The empty d shell of Cs isn't projected on, so the other atoms' shares take in part of that weight.", "These states are calculated without spin–orbit coupling, which would split Cs 5p.", "The remaining notes are on the crystal's structure and ground state.", "The gap in r²SCAN+rVV10 is typically 20 to 30% too narrow, by our tests."], "structure": {"cell": {"a": 13.376, "c": 7.29}, "sites": [["Cs", "2a", 0, 0, 0], ["Cs", "4j", 0.3188, 0.3344, 0], ["Cs", "4j", 0.3255, 0.9623, 0], ["As", "2c", 0, 0.5, 0], ["P", "4j", 0.1113, 0.7444, 0], ["P", "4j", 0.2032, 0.6033, 0], ["S", "4j", 0.0324, 0.3105, 0], ["S", "4j", 0.3483, 0.6279, 0], ["S", "8k", 0.1447, 0.8169, 0.233], ["S", "8k", 0.1488, 0.5273, 0.225]], "relaxed_in": "r²SCAN+rVV10", "starting_structure": "a measured one from the Crystallography Open Database"}, "values": {"filled_shells": {"Cs 5p": {"electrons_per_atom": 6.0, "centre_eV": -7.65, "lower_mark_eV": -8.1, "upper_mark_eV": -7.2}, "As 4s": {"electrons_per_atom": 2.0, "centre_eV": -9.51, "lower_mark_eV": -14.1, "upper_mark_eV": -0.5}, "As 4p": {"electrons_per_atom": 2.5, "centre_eV": null, "lower_mark_eV": null, "upper_mark_eV": -2.7}, "P 3p": {"electrons_per_atom": 2.9, "centre_eV": null, "lower_mark_eV": null, "upper_mark_eV": -2.9}, "S 3p": {"electrons_per_atom": 4.7, "centre_eV": -2.17, "lower_mark_eV": -6.0, "upper_mark_eV": -0.5}}, "shares_within_0.3_eV_of_the_valence_band_top_percent": {"S 3p": 85, "As 4s": 8, "P 3p": 2, "the rest": 5}, "shares_within_0.3_eV_of_the_conduction_band_bottom_percent": {"S 3p": 38, "As 4p": 31, "P 3p": 8, "the rest": 23}, "shares_of_the_highest_filled_state_percent": {"S 3p": 79, "As 4s": 11, "P 3p": 4, "the rest": 6}, "shares_of_the_lowest_empty_state_percent": {"S 3p": 38, "As 4p": 30, "P 3p": 9, "the rest": 24}}, "ground_state": {"method": "r²SCAN+rVV10", "program": "our DFT code", "energy_above_hull_meV_per_atom": 0, "magnetic_order": "none"}, "notes_on_the_results": {"notes": ["Part of As 4p lies far down, among the s bands, which pull its lower mark down to −11.7 eV, and can pull its centre too, which comes out at −4.68 eV, so neither is given as a value.", "Part of P 3p lies far down, among the s bands, which pull its lower mark down to −13.1 eV, and can pull its centre too, which comes out at −7.10 eV, so neither is given as a value.", "The highest energy at which Cs 5p holds most of the states is −7.16 eV, with no empty range between that and the next filled states."]}, "run_times": {"this_property": ["Our DFT code, r²SCAN+rVV10 single point with density of states (44 atoms, 36 k-points, 200-point k-mesh for the density of states): 2.9 min on 16 vCPUs (AMD EPYC)."]}}